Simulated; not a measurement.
{"formula": "Na3Ce2TiS6", "space_group": "C2/m", "property": "a calculation that gave no result", "of": {"calculation": "an absorption spectrum", "settings": {"gap": "HSE06", "wavelength": 589, "thickness": 500}}, "method": {"name": "an absorption spectrum, for the crystal as relaxed in r²SCAN", "program": "dft"}, "notes": ["The remaining notes are on the crystal's structure and ground state.", "r²SCAN leaves the 4f electron of trivalent Ce at the Fermi level, which can make an insulator a metal. A partly filled 4f shell has several states in r²SCAN, and a calculation can end in one that is up to 0.1 eV per atom above the lowest.", "Beside the open 4f shell of trivalent Ce, Eu or Yb, the gap in r²SCAN usually opens at the 4f levels, and was 4 to 8 times too narrow in our tests on five oxides.", "r²SCAN can choose the wrong magnetic order, or give one to a crystal that really has none."], "structure": {"cell": {"a": 6.944, "b": 11.959, "c": 6.998, "beta": 108.99}, "sites": [["Na", "2a", 0, 0, 0], ["Na", "4g", 0, 0.3339, 0], ["Ce", "4h", 0, 0.169, 0.5], ["Ti", "2d", 0, 0.5, 0.5], ["S", "4i", 0.2733, 0, 0.7183], ["S", "8j", 0.2324, 0.3465, 0.7301]], "relaxed_in": "r²SCAN", "starting_structure": "a calculated one from the Alexandria database"}, "ground_state": {"method": "r²SCAN", "program": "dft", "energy_above_hull_meV_per_atom": 50, "magnetic_order": "antiferromagnetic"}, "notes_on_the_results": {"notes": ["The electrons settled in another state when the spectrum was calculated."]}, "run_times": {"this_calculation": ["r²SCAN single point with independent-particle optics (24 atoms, 180 k-points, 160 empty bands, k·p interpolation between the k-points, spin-polarised): 88 min on 16 vCPUs (Intel Xeon)."]}}